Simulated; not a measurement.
{"formula": "Li5InSe4", "space_group": "Pmmn", "property": "electric field gradients and quadrupole couplings", "method": {"name": "r²SCAN", "program": "dft", "known_error": "In our tests on 74 crystals, 83 quadrupole couplings of various elements lay typically 10% from the measured ones, and within 25% four times in five, though small ones can be far off."}, "notes": ["The gradients are for atoms at rest. Vzz is the tensor's principal value of largest size. A coupling is the size of eQVzz/h, for the isotope's tabulated quadrupole moment Q (Stone, IAEA, INDC(NDS)-0833, 2021). A site's number counts its element's sites in the structure's order.", "Spin–orbit coupling is left out, which can move the gradients at and beside In. In our tests it moved some heavy elements' by next to nothing, and Bi's in Bi₂Se₃ by over half.", "The remaining notes are on the crystal's structure and ground state.", "The gap in r²SCAN is typically 20 to 30% too narrow, by our tests."], "caution": "Some of these results are doubtful; see the notes after them.", "structure": {"origin_choice": 2, "cell": {"a": 8.377, "b": 8.601, "c": 6.16}, "sites": [["Li", "2a", 0.25, 0.25, 0.213], ["Li", "8g", 0.0113, 0.5359, 0.2495], ["In", "2b", 0.25, 0.75, 0.7592], ["Se", "4e", 0.25, 0.0028, 0.9865], ["Se", "4f", 0.0106, 0.25, 0.4618]], "relaxed_in": "r²SCAN", "starting_structure": "a calculated one from the Alexandria database"}, "values": {"sites": {"Li1": {"Vzz_1e21_V_per_m2": 0.063, "asymmetry": 0.98, "isotope": "7Li", "quadrupole_coupling_size_MHz": 0.061, "highest_NQR_line_MHz": 0.035}, "Li2": {"Vzz_1e21_V_per_m2": 0.074, "asymmetry": 0.85, "isotope": "7Li", "quadrupole_coupling_size_MHz": 0.071, "highest_NQR_line_MHz": 0.04}, "In": {"Vzz_1e21_V_per_m2": -4.26, "asymmetry": 0.32, "Vzz_axis": "along a", "isotope": "115In", "quadrupole_coupling_size_MHz": 79.6, "highest_NQR_line_MHz": 13.2}, "Se1": {"Vzz_1e21_V_per_m2": 18.6, "asymmetry": 0.27}, "Se2": {"Vzz_1e21_V_per_m2": 19.3, "asymmetry": 0.25}}}, "ground_state": {"method": "r²SCAN", "program": "dft", "energy_above_hull_meV_per_atom": 29, "magnetic_order": "none"}, "notes_on_the_results": {"notes": ["By Löwdin's projections, In's p orbital along the axis of Vzz holds 0.59 electrons, and the two across it 0.55 each on average. These counts move charge from anions to cations, so they compare only between sites with like neighbours, and to about 0.03 electron. In our tests an imbalance of under 0.2 electron followed the gradient poorly.", "Where the asymmetry is near 1, Vzz's sign and axis say little."]}, "run_times": {"this_property": ["r²SCAN single point with electric field gradients (20 atoms, 90 k-points): 27 s on 4 vCPUs (Intel Xeon).", "r²SCAN single point (20 atoms, 90 k-points): 36 s on 4 vCPUs (Intel Xeon).", "Together these used 4.2 vCPU-minutes."]}}